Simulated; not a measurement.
{"formula": "SrPdAl6", "space_group": "P4/mmm", "property": "Bader charges", "method": {"name": "r²SCAN, with Bader's analysis of the density", "program": "our DFT code", "known_error": "In our tests on over 100 crystals, our DFT code's and VASP's mean charges of an element differed by 0.01 e in the median, and by about 0.3 e at most, in perchlorates, where our DFT code's match a calculation with all the electrons."}, "notes": ["Sites are numbered by element in the order of the structure's list, and are given only where an element's atoms differ by 0.05 e or more.", "A Bader charge is not an oxidation state: in a salt it's usually smaller, and in an alloy it also counts how the atoms share the space.", "Our own script averages the atoms' charges, and gives any maximum of the density on a bond between two like atoms of a non-metal or metalloid to those atoms.", "Electrons between the atoms, as in an electride, count as an atom's unless the density has a maximum there."], "structure": {"cell": {"a": 4.343, "c": 8.468}, "sites": [["Sr", "1a", 0, 0, 0], ["Pd", "1b", 0, 0, 0.5], ["Al", "2h", 0.5, 0.5, 0.1527], ["Al", "4i", 0, 0.5, 0.3364]], "relaxed_in": "r²SCAN", "starting_structure": "a calculated one from the Alexandria database"}, "values": {"mean_charges_e": {"Sr": 1.3, "Pd": -3.34, "Al": 0.34}, "charges_of_unlike_sites_e": {"Al1": -0.89, "Al2": 0.95}, "mean_basin_volumes_Å3": {"Sr": 19.3, "Pd": 33.9, "Al": 17.8}}, "ground_state": {"method": "r²SCAN", "program": "our DFT code", "energy_above_hull_meV_per_atom": 0, "magnetic_order": "none"}, "run_times": {"this_property": ["Our DFT code, r²SCAN single point with Bader charges (8 atoms, 512 k-points): 17 s on 4 vCPUs (AMD EPYC)."]}}